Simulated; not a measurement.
{"formula": "ZnCoMnF6", "space_group": "P-31c", "property": "relaxed structure and formation energy", "method": {"name": "r²SCAN+U (U = 2.3 eV on Co and 1.7 eV on Mn)", "program": "dft", "known_error": "On oxides and halides with a U in our tests, it missed measured formation enthalpies by 0.03 eV per atom and volumes by 1% on average. Its competing phases and elements may have used any of our builds. Put on one zero, their energies agreed within 0.13 meV per atom in nine of ten, but about one magnetic run in fifty ended in another state."}, "notes": ["A learned potential took the relaxation's first steps, and DFT finished it. No distortion of lower symmetry was looked for, except any that an order of spins or orbitals brings, so the crystal may be unstable against one.", "The hull is built from a list of measured and predicted phases of these elements, in the same method. Most of those were relaxed by a learned potential and then loosely by DFT, which in a few left the potential's cell as it was.", "The energies of the metals with a U, and of O₂, F₂ and Cl₂, each have a shift that is fitted to measured formation enthalpies.", "In our tests on fluorides of Cr and Co, the method favoured the metal's higher valence by about 0.2 eV per metal atom, which bears on the energy above the hull.", "Through its 6 F, Zn shares edges with 3 Co, and corners with 6 Mn. Through its 6 F, Co shares edges with 3 Zn, and corners with 6 Mn. Through its 6 F, Mn shares corners with 6 Zn and 6 Co.", "The formation energy is relative to hcp Zn, Co's fitted energy, Mn's fitted energy and F₂'s fitted energy.", "Our list of phases has no other structure of this formula, so none was compared.", "In our tests on five chlorides and bromides, the gap in r²SCAN with a U was up to 1.5 eV too narrow. We have tested no fluoride, whose gap may be several eV too narrow.", "r²SCAN+U can choose the wrong magnetic order, or give one to a crystal that really has none."], "caution": "Some of these results are doubtful; see the notes after them.", "values": {"formation_energy_eV_per_atom": -2.625, "energy_above_hull_meV_per_atom": 15, "band_gap_eV": 3.26, "gap_is_direct": true, "least_direct_gap_eV": 3.26, "density_g_per_cm3": 4.51, "volume_Å3_per_atom": 12.0, "magnetic_order": "ferrimagnetic", "kind_of_order_is_decided_in_this_method": true, "net_moment_μB_per_formula_unit": 2.0, "dimensions_of_bonding": 3, "is_polar": false, "nearest_neighbours_Å": {"Zn–F": 2.03, "Co–F": 2.04, "Mn–F": 2.14}, "neighbours": {"Zn": "6 F at 2.03 Å [ZnF₆ octahedron, angles 85 to 95°]", "Co": "6 F at 2.04 Å [CoF₆ octahedron, angles 84 to 95°]", "Mn": "6 F at 2.14 Å [MnF₆ octahedron]", "F": "1 Zn at 2.03 Å, 1 Co at 2.04 Å and 1 Mn at 2.14 Å"}, "shortest_distances_of_other_pairs_Å": {"Zn–Co": 3.02, "Zn–Mn": 3.78, "Co–Mn": 3.78}, "lowest_mixture_of_other_formulas": [{"formula": "CoF2", "space_group": "P4_2/mnm", "share_of_atoms": 0.333, "formation_energy_eV_per_atom": -2.363, "structure_is_from": "the Materials Project"}, {"formula": "MnF2", "space_group": "P4_2/mnm", "share_of_atoms": 0.333, "formation_energy_eV_per_atom": -2.953, "structure_is_from": "the Materials Project"}, {"formula": "ZnF2", "space_group": "P4_2/mnm", "share_of_atoms": 0.333, "formation_energy_eV_per_atom": -2.605, "structure_is_from": "the Materials Project"}], "energy_above_that_mixture_meV_per_atom": 15}, "structure": {"cell": {"a": 5.233, "c": 9.107}, "sites": [["Zn", "2c", "1/3", "2/3", 0.25], ["Co", "2d", "2/3", "1/3", 0.25], ["Mn", "2b", 0, 0, 0], ["F", "12i", -0.0022, 0.338, 0.632]], "relaxed_in": "r²SCAN+U (U = 2.3 eV on Co and 1.7 eV on Mn)", "before_relaxation": {"source": "a calculated one from the Alexandria database", "space_group": "P-31c", "cell": {"a": 5.302, "c": 9.272}, "sites": [["Zn", "2c", "1/3", "2/3", 0.25], ["Co", "2d", "2/3", "1/3", 0.25], ["Mn", "2b", 0, 0, 0], ["F", "12i", 0.0005, 0.3394, 0.6322]]}}, "notes_on_the_results": {"notes": ["Occupations of the d shells' natural orbitals, out of 1 for each spin, with U = 2.3 eV on Co and 1.7 eV on Mn: Co, majority 1.00 × 5 and minority 1.00 × 2, 0.09 × 2, 0.03; Mn, majority 1.00 × 3, 0.99 × 2 and minority 0.06 × 2, 0.02 × 3.", "The electrons with a U may settle in several states, and this is the lowest that a search found in this cell.", "The band gap is direct, at Γ. Both edges of the gap belong to the majority spin."]}, "run_times": {"relaxation_and_ground_state": ["The learned potential PET-OMat, first guess at the structure, which DFT may not use (18 atoms): 7 s on 4 vCPUs (Intel Xeon).", "r²SCAN+U single point, 10 runs (18 atoms, spin-polarised): from 10 s (48 k-points) to 21 s (48 k-points, light settings) on 4 vCPUs (AMD EPYC), summing to 2.5 min.", "r²SCAN+U single point, 6 runs (spin-polarised): from 12 s to 14 s (both of those: 36 atoms, 24 k-points, light settings) on 16 vCPUs, summing to 75 s.", "r²SCAN+U search for the lowest filling of the orbitals, 2 runs (18 atoms, 18 k-points, spin-polarised, light settings): 16 to 52 s each on 4 vCPUs (AMD EPYC).", "r²SCAN+U relaxation (18 atoms, 48 k-points, spin-polarised, 5 steps): 13 s on 16 vCPUs (AMD EPYC).", "r²SCAN+U single point with band energies, 2 runs (18 atoms, 196 k-points, spin-polarised): 10 s (bands at 3 k-points) and 16 s (bands at 52 k-points) on 16 vCPUs (AMD EPYC).", "Together these used 45 vCPU-minutes."]}}